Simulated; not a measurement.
{"formula": "Lu2Pd2Pb", "space_group": "P4/mbm", "property": "Bader charges", "method": {"name": "r²SCAN, with Bader's analysis of the density", "program": "our DFT code", "known_error": "In our tests on over 100 crystals, our DFT code's and VASP's mean charges of an element differed by 0.01 e in the median, and by about 0.3 e at most, in perchlorates, where our DFT code's match a calculation with all the electrons."}, "notes": ["A Bader charge is not an oxidation state: in a salt it's usually smaller, and in an alloy it also counts how the atoms share the space.", "Our own script averages the atoms' charges, and gives any maximum of the density on a bond between two like atoms of a non-metal or metalloid to those atoms.", "Electrons between the atoms, as in an electride, count as an atom's unless the density has a maximum there.", "The values leave out spin–orbit coupling."], "structure": {"cell": {"a": 7.763, "c": 3.531}, "sites": [["Lu", "4g", 0.169, 0.669, 0], ["Pd", "4h", 0.3736, 0.8736, 0.5], ["Pb", "2b", 0, 0, 0.5]], "relaxed_in": "r²SCAN", "starting_structure": "a measured one from the Crystallography Open Database"}, "values": {"mean_charges_e": {"Lu": 1.64, "Pd": -1.33, "Pb": -0.62}, "mean_basin_volumes_Å3": {"Lu": 15.0, "Pd": 23.6, "Pb": 29.2}}, "ground_state": {"method": "r²SCAN", "program": "our DFT code", "energy_above_hull_meV_per_atom": 0, "magnetic_order": "none"}, "run_times": {"this_property": ["Our DFT code, r²SCAN single point with Bader charges (10 atoms, 400 k-points): 35 s on 4 vCPUs (AMD EPYC)."]}}